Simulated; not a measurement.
{"formula": "K2CaYbSb2", "space_group": "P-4m2", "property": "orbital make-up of the electronic states", "method": {"name": "r²SCAN+rVV10, with Löwdin's projections of the states", "program": "our DFT code", "known_error": "In our tests on 61 crystals, our DFT code and VASP agreed within 0.05 eV on a centre and 1 point on a share nine times in ten, but another choice of orbitals often changes a share by 10 to 60% of itself, and typically moves a centre by 0.1 eV, or by 0.3 for an early metal's d and 0.7 for a metal's p."}, "notes": ["Our DFT code projects the states on free atoms' orbitals, made orthogonal by Löwdin's method, and our own script averages over energy, so counts and shares are approximate.", "A shell's centre is the mean energy of the middle 80% of its filled states, over all its element's atoms, and its marks are the means around their 10% and 90% points. Its count includes its share of the bonds, so a formally empty shell has one too.", "Energies are from the valence-band top, and states are counted down to −12 eV, or −17 for K 3p, Yb 5d, Sb 5s and Sb 5p. A shell may have gaps between its marks, so its centre is a mean and needn't be a level. Weight in a distant band can pull a mark far out, and the centre too.", "The shares of the highest filled and the lowest empty state are means over any states that are degenerate with them. Those within 0.3 eV can differ, since a flatter band nearby can outweigh that state.", "The rest of the states lies in shells that aren't named, such as most elements' outer s, or in no orbital, as between the atoms. At the lowest empty state it is so large that the named shells are a poor description. Most metals' empty p shells aren't projected on, so their neighbours' counts and shares take in part of that weight.", "The empty d shell of Ca is projected on for the shares, and not for the counts.", "The d shells of Ca and Yb are wide enough to take in part of the neighbours' states, so their weight in the filled states can be too high.", "These states are calculated without spin–orbit coupling, which would split Sb 5p and Yb 4f, and could mix or swap the make-up of the band edges.", "The remaining notes are on the crystal's structure and ground state.", "r²SCAN binds trivalent Yb too weakly, by about 0.6 eV for each Yb atom beyond its usual error, and divalent YbCl₂ by 0.4, in our tests against measurement.", "r²SCAN puts ytterbium's filled 4f states too high, so the real gap may be much wider than r²SCAN's.", "With spin–orbit coupling a gap in r²SCAN+rVV10 is usually too narrow, so it needn't be nearer the real one than the gap without."], "structure": {"cell": {"a": 5.25, "c": 8.254}, "sites": [["K", "2g", 0, 0.5, 0.3665], ["Ca", "1a", 0, 0, 0], ["Yb", "1b", 0.5, 0.5, 0], ["Sb", "2g", 0, 0.5, 0.7938]], "relaxed_in": "r²SCAN+rVV10", "starting_structure": "a calculated one from the Open Quantum Materials Database"}, "values": {"filled_shells": {"K 3p": {"electrons_per_atom": 6.0, "centre_eV": -15.9, "lower_mark_eV": -15.9, "upper_mark_eV": -15.9}, "Yb 5d": {"electrons_per_atom": 1.6, "centre_eV": null, "lower_mark_eV": null, "upper_mark_eV": -1.9}, "Yb 4f": {"electrons_per_atom": 13.9, "centre_eV": -0.04, "lower_mark_eV": -0.1, "upper_mark_eV": 0.0}, "Sb 5s": {"electrons_per_atom": 1.6, "centre_eV": -9.21, "lower_mark_eV": -9.5, "upper_mark_eV": -8.7}, "Sb 5p": {"electrons_per_atom": 4.5, "centre_eV": -2.28, "lower_mark_eV": -3.3, "upper_mark_eV": -1.8}}, "shares_within_0.3_eV_of_the_valence_band_top_percent": {"Yb 4f": 99}, "shares_within_0.3_eV_of_the_conduction_band_bottom_percent": {"Yb 5d": 34, "Ca 3d": 25, "Sb 5p": 2, "Yb 4f": 2, "Sb 5s": 1, "the rest": 34}, "shares_of_the_highest_filled_state_percent": {"Yb 4f": 98, "Sb 5p": 1}, "shares_of_the_lowest_empty_state_percent": {"Yb 5d": 34, "Ca 3d": 23, "Sb 5s": 1, "the rest": 41}}, "ground_state": {"method": "r²SCAN+rVV10", "program": "our DFT code", "energy_above_hull_meV_per_atom": 18, "magnetic_order": "none"}, "notes_on_the_results": {"notes": ["Part of Yb 5d lies far down, among the s bands, which pull its lower mark down to −9.2 eV, and can pull its centre too, which comes out at −3.57 eV, so neither is given as a value.", "The highest energy at which K 3p holds most of the states is −15.85 eV, and the next band begins 6.15 eV above that.", "The remaining notes are on the crystal's structure and ground state.", "Spin–orbit coupling takes the ground state's density of states at the Fermi level from 0.00 to 6.80 per eV per atom."]}, "run_times": {"this_property": ["Our DFT code, r²SCAN+rVV10 single point with density of states, 2 runs (6 atoms, 144 k-points, 847-point k-mesh for the density of states): 30 to 33 s each on 16 vCPUs (Intel Xeon).", "Of these, the runs added for the analysis of the shells (methods run: r²SCAN+rVV10) used 8.8 vCPU-minutes.", "Of these, the runs added for the analysis of the band edges (methods run: r²SCAN+rVV10) used 8.0 vCPU-minutes.", "A calculation may also rest on runs that weren't added for it."]}}